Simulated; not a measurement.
{"formula": "C12H10Cl2HgN4O2", "space_group": "P2/c", "property": "electric field gradients and quadrupole couplings", "method": {"name": "r²SCAN+rVV10", "program": "dft", "known_error": "These runs use's own PAW data, which differ from the ground state's."}, "notes": ["The gradients are for atoms at rest. Vzz is the tensor's principal value of largest size. A coupling is the size of eQVzz/h, for the isotope's tabulated quadrupole moment Q (Stone, IAEA, INDC(NDS)-0833, 2021). A site's number counts its element's sites in the structure's order.", "Spin–orbit coupling is left out, which can move the gradients at and beside Hg. In our tests it moved some heavy elements' by next to nothing, and Bi's in Bi₂Se₃ by over half.", "We haven't compared a gradient at Hg with measurement, so the known error doesn't cover it.", "Our tests had no ²H, and no ¹⁴N in a molecule. Where water or a CH₃, NH₃ or NH₄ group turns, a measured coupling is an average, and can be far smaller.", "The remaining notes are on the crystal's structure and ground state.", "The gap in r²SCAN+rVV10 is typically 20 to 30% too narrow, by our tests."], "caution": "Some of these results are doubtful; see the notes after them.", "values": {"sites": {"Hg": {"Vzz_1e21_V_per_m2": -36.5, "asymmetry": 0.23, "Vzz_axis": "towards a neighbouring Cl", "isotope": "201Hg", "quadrupole_coupling_size_MHz": 341, "highest_NQR_line_MHz": 172}, "C1": {"Vzz_1e21_V_per_m2": 4.28, "asymmetry": 0.1}, "C2": {"Vzz_1e21_V_per_m2": 2.26, "asymmetry": 0.65}, "C3": {"Vzz_1e21_V_per_m2": 3.61, "asymmetry": 0.58}, "C4": {"Vzz_1e21_V_per_m2": 3.73, "asymmetry": 0.65}, "C5": {"Vzz_1e21_V_per_m2": 3.3, "asymmetry": 0.03}, "C6": {"Vzz_1e21_V_per_m2": 3.24, "asymmetry": 0.62}, "O": {"Vzz_1e21_V_per_m2": -14.3, "asymmetry": 0.38, "isotope": "17O", "quadrupole_coupling_size_MHz": 8.83, "highest_NQR_line_MHz": 2.58}, "N1": {"Vzz_1e21_V_per_m2": -7.39, "asymmetry": 0.27, "isotope": "14N", "quadrupole_coupling_size_MHz": 3.65, "highest_NQR_line_MHz": 2.99}, "N2": {"Vzz_1e21_V_per_m2": -8.82, "asymmetry": 0.97, "isotope": "14N", "quadrupole_coupling_size_MHz": 4.36, "highest_NQR_line_MHz": 4.33}, "H1": {"Vzz_1e21_V_per_m2": 2.65, "asymmetry": 0.03, "isotope": "2H", "quadrupole_coupling_size_MHz": 0.183, "highest_NQR_line_MHz": 0.138}, "H2": {"Vzz_1e21_V_per_m2": 2.6, "asymmetry": 0.09, "isotope": "2H", "quadrupole_coupling_size_MHz": 0.179, "highest_NQR_line_MHz": 0.139}, "H3": {"Vzz_1e21_V_per_m2": 2.63, "asymmetry": 0.07, "isotope": "2H", "quadrupole_coupling_size_MHz": 0.182, "highest_NQR_line_MHz": 0.139}, "H4": {"Vzz_1e21_V_per_m2": 2.73, "asymmetry": 0.06, "isotope": "2H", "quadrupole_coupling_size_MHz": 0.188, "highest_NQR_line_MHz": 0.144}, "H5": {"Vzz_1e21_V_per_m2": 2.76, "asymmetry": 0.24, "isotope": "2H", "quadrupole_coupling_size_MHz": 0.191, "highest_NQR_line_MHz": 0.154}, "Cl": {"Vzz_1e21_V_per_m2": 20.5, "asymmetry": 0.06, "isotope": "35Cl", "quadrupole_coupling_size_MHz": 40.4, "highest_NQR_line_MHz": 20.2}}}, "structure": {"cell": {"a": 7.23, "b": 4.637, "c": 21.062, "beta": 102.28}, "sites": [["Hg", "2e", 0, 0.1094, 0.25], ["C", "4g", 0.0754, 0.3387, 0.0756], ["C", "4g", 0.0986, 0.4628, 0.4221], ["C", "4g", 0.1039, 0.3239, 0.8761], ["C", "4g", 0.2194, 0.3449, 0.6616], ["C", "4g", 0.2369, 0.4397, 0.1175], ["C", "4g", 0.2732, 0.3535, 0.4652], ["O", "4g", 0.2876, 0.1033, 0.4862], ["N", "4g", 0.0512, 0.2322, 0.665], ["N", "4g", 0.4175, 0.4569, 0.9796], ["H", "4g", 0.0839, 0.1666, 0.0415], ["H", "4g", 0.2361, 0.2287, 0.8701], ["H", "4g", 0.3415, 0.2611, 0.6958], ["H", "4g", 0.3749, 0.3499, 0.1172], ["H", "4g", 0.398, 0.2379, 0.9757], ["Cl", "4g", 0.322, 0.1989, 0.2971]], "relaxed_in": "r²SCAN+rVV10", "starting_structure": "a measured one from the Crystallography Open Database"}, "ground_state": {"method": "r²SCAN+rVV10", "program": "dft", "energy_above_hull_meV_per_atom": 258, "magnetic_order": "none"}, "notes_on_the_results": {"notes": ["Where the asymmetry is near 1, Vzz's sign and axis say little.", "The remaining notes are on the crystal's structure and ground state.", "Its volume ends 5% smaller than in the measured structure from which it began. The calculation leaves out thermal and zero-point expansion."]}, "run_times": {"this_property": ["r²SCAN+rVV10 single point with electric field gradients (62 atoms, 60 k-points): 60 s on 4 vCPUs (Intel Xeon)."]}}